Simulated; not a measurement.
{"formula": "La2O(CN2)2", "space_group": "C2/c", "property": "barrier to an ion's migration", "of": {"ion": "O", "charge": -2, "mechanism": "vacancy", "path": "the easiest"}, "method": {"name": "r²SCAN in a supercell, on paths from nudged elastic bands in the learned potential PET-MAD", "program": "The DFT code, with UPET 0.3.1 and ASE 3.30 for the paths", "known_error": "For doubly charged ions in crystals without moments we have compared only four barriers with measurements, which plain r²SCAN missed by 0.1 to 0.3 eV, three of them too low."}, "notes": ["The barrier is the least energy, above the lowest form of one isolated vacancy, at which the hops that were found join into an endless path. The energy to make the vacancy, its binding to other defects, and zero-point motion are left out.", "The supercell has 72 atoms and repeats every 8.7 Å, with the crystal's lattice held. The vacancy is made by removing O²⁻, against a uniform background charge, so no polaron goes with it.", "The potential's own figures and the size corrections come from structures that the learned potential PET-MAD relaxed and DFT didn't. The potential was trained on r²SCAN, and has no notion of charge.", "Each energy has its own size correction, for the strain between the defect and its periodic copies, which the potential finds in a cell of 288 atoms. By a sum over point charges, the charge's interaction with its copies makes the barrier too high by about 0.8 eV divided by the static permittivity, which wasn't calculated.", "The search follows a limited number of forms and hops, and can miss a lower path.", "Fixed settings of the search for hops, unless a run says otherwise: BFGS relaxes the defect's forms to 0.015 eV/Å or for 150 steps, whichever comes first. Each hop is first relaxed halfway along, in up to 5 of the roomiest ways past the atoms in between. Only hops that may bear on a barrier, and a few more, get a band, by one of those ways. Another way gets one only if its middle lies below that band's top, so a lower way can be missed. A band starts with 5 to 9 images between its ends, and has springs of 1 eV/Å² and the improved tangent. FIRE moves it to 0.3 eV/Å or for 25 steps, and then, with its top image climbing and looser limits for the others, to 0.04 eV/Å or for 80 steps. A band that passes a resting place is split there. A top image that hasn't settled is then moved on its own, by BFGS. A hop is given up if its ends relax to other places, if over 0.12 eV/Å is left on its top image, or if an atom jumps over 2.2 Å between images. In a larger cell BFGS relaxes each form and saddle to 0.01 eV/Å or for 110 steps, with a saddle kept from moving along its unstable mode, or along its band if none is found. It counts as lost there if its fastest atom's distance to one of its 4 nearest neighbours changes by over 0.3 Å. Any band still running 120 minutes into the search is stopped, and so is any relaxation at 180 minutes.", "Fixed settings of the denser bands in PET-MAD: up to 12 hops that still have no saddle, and may decide the easiest path or the barrier that was asked for, get such bands from two starts, and keep the lower. Those have 7 to 35 images between their ends, whatever number the run has set, and springs of 5 eV/Å². FIRE moves them whole for up to 250 steps, and only then do their top images climb, by BFGS. They are given up 220 minutes into the search, and in this potential the search's other two limits on time are 180 minutes longer than usual.", "Fixed settings of DFT's correction of a hop: it takes up to 10 quasi-Newton steps, which start from the potential's force constants and move no atom over 0.2 Å. They end once the next is predicted to change the energy by under 0.02 eV, or 0.06 after the last that is allowed, and that change is added. A saddle whose first forces reach 0.15 eV/Å (rms) is also tested by a step off it, if any step is left.", "The remaining notes are on the crystal's structure and ground state.", "The gap in r²SCAN is typically 20 to 30% too narrow, by our tests."], "structure": {"cell": {"a": 13.54, "b": 6.262, "c": 6.108, "beta": 104.76}, "sites": [["La", "8f", 0.1006, 0.2146, 0.0754], ["C", "8f", 0.1526, 0.2736, 0.6116], ["O", "4e", 0, 0.9741, 0.25], ["N", "8f", 0.0922, 0.3823, 0.4705], ["N", "8f", 0.2084, 0.1582, 0.7523]], "relaxed_in": "r²SCAN", "starting_structure": "a measured one from the Crystallography Open Database"}, "values": {"barrier_eV": 1.43, "path_crosses_the_crystal": "along c", "hops_calculated_in_DFT": [{"between": "two O sites", "length_Å": 3.07, "direction": "in the bc plane", "saddle_above_the_lowest_form_eV": 1.43}], "neighbours_of_the_moving_ion": {"at_the_limiting_saddle": "2 La at 2.14 Å and 2 C at 2.63 Å", "nearest_other_atom_there": "N at 2.84 Å", "nearest_La_there_had_they_not_moved": "1.89 Å", "nearest_La_when_it_is_on_its_lattice_site": "4 at 2.41 to 2.45 Å"}, "size_correction_in_the_barrier_eV": -0.12, "by_the_learned_potential_alone": {"barrier_eV": 1.39, "energies_along_the_limiting_hop_without_size_correction_eV": [0.01, 0.37, 1.15, 1.51, 1.05, 0.31, 0.0], "limiting_hop_bows_by_Å": 0.0}}, "ground_state": {"method": "r²SCAN", "program": "dft", "energy_above_hull_meV_per_atom": 0, "magnetic_order": "none"}, "notes_on_the_results": {"notes": ["On the potential's vacancy and saddle, r²SCAN found forces of 0.12 eV/Å (rms). Relaxing them in r²SCAN moved atoms by up to 0.19 Å. That took 1 step for the vacancy and 1 step for the saddle.", "No barrier is given for all three directions, since O's sites don't join up in all three directions by hops of up to 6.2 Å, the longest that the search follows.", "In the supercell the potential has 1.51 eV for the saddle that limits its own easiest path, and on the same structures, with no atom moved, a second potential, PET-OMat, has 1.52 eV."]}, "run_times": {"this_property": ["The learned potential PET-MAD, relaxations and nudged elastic bands for a vacancy's hops, then single points of the smaller cell in PET-OMat (71 atoms, at least 1 path, minima and saddles relaxed again with 287 atoms): 3.1 min on 16 vCPUs (AMD EPYC).", "The learned potential PET-MAD, finite-difference Hessian to precondition DFT's steps, 2 runs (71 atoms): 52 to 53 s each on 4 vCPUs (Intel Xeon).", "r²SCAN single point, 4 runs (71 atoms, 1 k-point, charged cell): 17 to 20 s each on 4 vCPUs (AMD EPYC), summing to 76 s.", "Together these used 61 vCPU-minutes."]}}